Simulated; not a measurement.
{"formula": "BaCo(PO4)2", "space_group": "R-3", "property": "altermagnetism and spin splitting", "method": {"name": "r²SCAN+U (U = 2.3 eV on Co)", "program": "dft", "known_error": "Its classing of a given order agreed with a second analysis for all 137 antiferromagnets in our tests, so it is as sure as the calculated order and structure."}, "notes": ["These values belong to the calculated collinear order, which may well not be the real one, and another order would have others.", "The remaining notes are on the crystal's structure and ground state.", "In our tests on oxides, the gap in r²SCAN with a U missed measured ones by 0.5 eV on average, and was about as often too wide as too narrow.", "r²SCAN+U can choose the wrong magnetic order, or give one to a crystal that really has none."], "structure": {"cell": {"a": 4.715, "c": 22.67}, "sites": [["Ba", "3a", 0, 0, 0], ["Co", "3b", 0, 0, 0.5], ["P", "6c", 0, 0, 0.2346], ["O", "6c", 0, 0, 0.3018], ["O", "18f", 0.0042, 0.3696, 0.8817]], "relaxed_in": "r²SCAN+U (U = 2.3 eV on Co)", "starting_structure": "a calculated one from the Alexandria database"}, "values": {"is_altermagnet": false, "largest_spin_moment_within_a_sphere_μB": 0.98}, "ground_state": {"method": "r²SCAN+U", "program": "dft", "energy_above_hull_meV_per_atom": 91, "magnetic_order": "antiferromagnetic"}, "notes_on_the_results": {"notes": ["In the calculated order, spins are opposed in 2/3 of the Co–Co pairs at 4.72 Å. The real crystal's pattern can be another.", "It isn't an altermagnet, since a translation takes one spin's atoms to the other's, which makes the two spins' bands the same at every k-point. None of the orders that were searched is one."]}}